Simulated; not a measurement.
{"series": "Responses to fields and strains: HfO2 with 2 X on cation sites and 4 Nb on cation sites, in a cell of 32 formula units, stress-free", "what_changes": "the element X", "about": "These values are gathered from the members' own records, and the series may have further members that aren't given here. A pair of members is compared in the methods that have both. The methods disagree on it if two put it in opposite orders, each by more than any stated margin, and it's otherwise too close to tell if one is within that margin. Signs are counted likewise. A percentage is null where the mean size is within the margin. Agreement between methods doesn't show that they're right.", "quantities": [{"quantity": "the polar phase's mean static permittivity", "methods_and_checks": ["DFT, for one domain at 0 K, from structures that the learned potential PET-MAD proposed. Each functional has its own relaxations. Against measurements, the static permittivity of stress-free cells in r²SCAN+rVV10 had errors of −31 to +145% (8 values) in HfO2 and its alloys and −11 to +27% (6 values) in ZrO2 and its alloys."], "members": [{"member": "Mg", "r²SCAN+rVV10": 23.2, "r²SCAN": 24.1, "PBEsol": 24.5, "LDA": 23.0, "HSE06": 23.6}, {"member": "Ca", "note": "Its own record lists a doubt. The polar phase's ions don't respond linearly to fields of ±1 MV/cm in r²SCAN+rVV10, so its linear values may hold only for much smaller ones. The polar phase's ions don't respond linearly to strains of ±0.5% in r²SCAN+rVV10, so its linear values may hold only for much smaller ones.", "r²SCAN+rVV10": 25.5, "r²SCAN": 26.4, "PBEsol": 26.1, "LDA": 23.9, "HSE06": 24.7}, {"member": "Sr", "r²SCAN+rVV10": 25.1, "r²SCAN": 26.5, "PBEsol": 26.6, "LDA": 24.6, "HSE06": 26.1}, {"member": "Ba", "r²SCAN+rVV10": 25.0, "r²SCAN": 26.5, "PBEsol": 26.6, "LDA": 24.4, "HSE06": 26.5}], "agreement": {"margin": 0.2, "all methods": {"on_each_member's_sign": {"agree": 4, "disagree": 0}, "on_each_pair's_order": {"agree": 3, "disagree": 2, "too_close_to_tell": 1}}, "r²SCAN against r²SCAN+rVV10": {"on_each_member's_sign": {"agree": 4, "disagree": 0}, "on_each_pair's_order": {"agree": 3, "disagree": 0, "too_close_to_tell": 3}, "mean_difference": 1.17, "mean_absolute_difference_as_percent_of_the_mean_size": 4.8, "mean_absolute_difference_in_changes_between_members_as_percent_of_their_mean_size": 32.9}, "PBEsol against r²SCAN+rVV10": {"on_each_member's_sign": {"agree": 4, "disagree": 0}, "on_each_pair's_order": {"agree": 3, "disagree": 2, "too_close_to_tell": 1}, "mean_difference": 1.25, "mean_absolute_difference_as_percent_of_the_mean_size": 5.1, "mean_absolute_difference_in_changes_between_members_as_percent_of_their_mean_size": 45.7}, "LDA against r²SCAN+rVV10": {"on_each_member's_sign": {"agree": 4, "disagree": 0}, "on_each_pair's_order": {"agree": 3, "disagree": 2, "too_close_to_tell": 1}, "mean_difference": -0.725, "mean_absolute_difference_as_percent_of_the_mean_size": 2.9, "mean_absolute_difference_in_changes_between_members_as_percent_of_their_mean_size": 61.4}, "HSE06 against r²SCAN+rVV10": {"on_each_member's_sign": {"agree": 4, "disagree": 0}, "on_each_pair's_order": {"agree": 3, "disagree": 2, "too_close_to_tell": 1}, "mean_difference": 0.525, "mean_absolute_difference_as_percent_of_the_mean_size": 3.7, "mean_absolute_difference_in_changes_between_members_as_percent_of_their_mean_size": 107.1}}}, {"quantity": "the polar phase's e33, in C/m²", "methods_and_checks": ["DFT, for one domain at 0 K, from structures that the learned potential PET-MAD proposed. Each functional has its own relaxations. Signs are for an axis along the polarisation, as counted from the fluorite structure. This quantity wasn't checked against measurements in HfO2 or ZrO2."], "members": [{"member": "Mg", "r²SCAN+rVV10": -1.46, "r²SCAN": -1.43, "PBEsol": -1.39, "LDA": -1.5, "HSE06": -1.48}, {"member": "Ca", "note": "Its own record lists a doubt. The polar phase's ions don't respond linearly to fields of ±1 MV/cm in r²SCAN+rVV10, so its linear values may hold only for much smaller ones. The polar phase's ions don't respond linearly to strains of ±0.5% in r²SCAN+rVV10, so its linear values may hold only for much smaller ones.", "r²SCAN+rVV10": -1.44, "r²SCAN": -1.37, "PBEsol": -1.2, "LDA": -1.21, "HSE06": -1.23}, {"member": "Sr", "r²SCAN+rVV10": -1.2, "r²SCAN": -1.24, "PBEsol": -1.13, "LDA": -1.17, "HSE06": -1.38}, {"member": "Ba", "r²SCAN+rVV10": -1.4, "r²SCAN": -1.54, "PBEsol": -1.43, "LDA": -1.41, "HSE06": -1.92}], "agreement": {"margin": 0.015, "all methods": {"on_each_member's_sign": {"agree": 4, "disagree": 0}, "on_each_pair's_order": {"agree": 3, "disagree": 3}}, "r²SCAN against r²SCAN+rVV10": {"on_each_member's_sign": {"agree": 4, "disagree": 0}, "on_each_pair's_order": {"agree": 4, "disagree": 2}, "mean_difference": -0.02, "mean_absolute_difference_as_percent_of_the_mean_size": 5.1, "mean_absolute_difference_in_changes_between_members_as_percent_of_their_mean_size": 85.4}, "PBEsol against r²SCAN+rVV10": {"on_each_member's_sign": {"agree": 4, "disagree": 0}, "on_each_pair's_order": {"agree": 4, "disagree": 2}, "mean_difference": 0.0875, "mean_absolute_difference_as_percent_of_the_mean_size": 7.5, "mean_absolute_difference_in_changes_between_members_as_percent_of_their_mean_size": 98.8}, "LDA against r²SCAN+rVV10": {"on_each_member's_sign": {"agree": 4, "disagree": 0}, "on_each_pair's_order": {"agree": 5, "disagree": 1}, "mean_difference": 0.0525, "mean_absolute_difference_as_percent_of_the_mean_size": 5.6, "mean_absolute_difference_in_changes_between_members_as_percent_of_their_mean_size": 103.7}, "HSE06 against r²SCAN+rVV10": {"on_each_member's_sign": {"agree": 4, "disagree": 0}, "on_each_pair's_order": {"agree": 3, "disagree": 3}, "mean_difference": -0.128, "mean_absolute_difference_as_percent_of_the_mean_size": 16.9, "mean_absolute_difference_in_changes_between_members_as_percent_of_their_mean_size": 286.6}}}, {"quantity": "the polar phase's d33 with its plane clamped, in pm/V", "methods_and_checks": ["DFT, for one domain at 0 K, from structures that the learned potential PET-MAD proposed. Each functional has its own relaxations. Signs are for an axis along the polarisation, as counted from the fluorite structure. This quantity wasn't checked against measurements in HfO2 or ZrO2."], "members": [{"member": "Mg", "r²SCAN+rVV10": -3.76, "r²SCAN": -3.67, "PBEsol": -3.73, "LDA": -3.89, "HSE06": -3.79}, {"member": "Ca", "note": "Its own record lists a doubt. The polar phase's ions don't respond linearly to fields of ±1 MV/cm in r²SCAN+rVV10, so its linear values may hold only for much smaller ones. The polar phase's ions don't respond linearly to strains of ±0.5% in r²SCAN+rVV10, so its linear values may hold only for much smaller ones.", "r²SCAN+rVV10": -3.83, "r²SCAN": -3.67, "PBEsol": -3.22, "LDA": -3.08, "HSE06": -3.14}, {"member": "Sr", "r²SCAN+rVV10": -3.07, "r²SCAN": -3.24, "PBEsol": -3.02, "LDA": -2.99, "HSE06": -3.62}, {"member": "Ba", "r²SCAN+rVV10": -4.07, "r²SCAN": -4.66, "PBEsol": -4.41, "LDA": -4.05, "HSE06": -6.07}], "agreement": {"margin": 0.05, "all methods": {"on_each_member's_sign": {"agree": 4, "disagree": 0}, "on_each_pair's_order": {"agree": 4, "disagree": 2}}, "r²SCAN against r²SCAN+rVV10": {"on_each_member's_sign": {"agree": 4, "disagree": 0}, "on_each_pair's_order": {"agree": 5, "disagree": 0, "too_close_to_tell": 1}, "mean_difference": -0.128, "mean_absolute_difference_as_percent_of_the_mean_size": 6.9, "mean_absolute_difference_in_changes_between_members_as_percent_of_their_mean_size": 81.8}, "PBEsol against r²SCAN+rVV10": {"on_each_member's_sign": {"agree": 4, "disagree": 0}, "on_each_pair's_order": {"agree": 5, "disagree": 1}, "mean_difference": 0.0875, "mean_absolute_difference_as_percent_of_the_mean_size": 7.0, "mean_absolute_difference_in_changes_between_members_as_percent_of_their_mean_size": 93.5}, "LDA against r²SCAN+rVV10": {"on_each_member's_sign": {"agree": 4, "disagree": 0}, "on_each_pair's_order": {"agree": 5, "disagree": 1}, "mean_difference": 0.18, "mean_absolute_difference_as_percent_of_the_mean_size": 6.7, "mean_absolute_difference_in_changes_between_members_as_percent_of_their_mean_size": 87.9}, "HSE06 against r²SCAN+rVV10": {"on_each_member's_sign": {"agree": 4, "disagree": 0}, "on_each_pair's_order": {"agree": 4, "disagree": 2}, "mean_difference": -0.473, "mean_absolute_difference_as_percent_of_the_mean_size": 22.2, "mean_absolute_difference_in_changes_between_members_as_percent_of_their_mean_size": 279.8}}}, {"quantity": "the tetragonal phase's mean static permittivity", "methods_and_checks": ["DFT, for one domain at 0 K, from structures that the learned potential PET-MAD proposed. Each functional has its own relaxations. Against measurements, the static permittivity of stress-free cells in r²SCAN+rVV10 had errors of −31 to +145% (8 values) in HfO2 and its alloys and −11 to +27% (6 values) in ZrO2 and its alloys."], "members": [{"member": "Mg", "note": "In every method the tetragonal cell has distorted with the cell's own period, and only 54 to 65% of the Hf and Zr that could have eight bonds keep them. That can halve its permittivity. In r²SCAN+rVV10 the tetragonal cell would deform if it were wholly free, so its permittivity is only that of a held cell. The other methods weren't tested for that.", "PBEsol": 44.2, "LDA": 44.0}, {"member": "Ca", "note": "In every method the tetragonal cell has distorted with the cell's own period, and only 15 to 58% of the Hf and Zr that could have eight bonds keep them. That can halve its permittivity. In r²SCAN+rVV10 the tetragonal cell would deform if it were wholly free, so its permittivity is only that of a held cell. The other methods weren't tested for that.", "PBEsol": 37.2, "LDA": 43.0, "HSE06": 49.4}, {"member": "Sr", "note": "In every method the tetragonal cell has distorted with the cell's own period, and only 31 to 38% of the Hf and Zr that could have eight bonds keep them. That can halve its permittivity. The tetragonal phase's ions don't respond linearly to fields of ±1 MV/cm in r²SCAN+rVV10, so its linear values may hold only for much smaller ones.", "r²SCAN+rVV10": 37.6, "r²SCAN": 39.4, "PBEsol": 35.4, "LDA": 66.5}, {"member": "Ba", "note": "In every method the tetragonal cell has distorted with the cell's own period, and only 4 to 35% of the Hf and Zr that could have eight bonds keep them. That can halve its permittivity. In r²SCAN+rVV10 the tetragonal cell would deform if it were wholly free, so its permittivity is only that of a held cell. The other methods weren't tested for that.", "PBEsol": 31.6, "LDA": 31.1}]}, {"quantity": "the monoclinic phase's mean static permittivity", "methods_and_checks": ["DFT, for one domain at 0 K, from structures that the learned potential PET-MAD proposed. Each functional has its own relaxations. Against measurements, the static permittivity of stress-free cells in r²SCAN+rVV10 had errors of −31 to +145% (8 values) in HfO2 and its alloys and −11 to +27% (6 values) in ZrO2 and its alloys."], "members": [{"member": "Mg", "r²SCAN+rVV10": 18.7, "r²SCAN": 19.1, "PBEsol": 19.7, "LDA": 18.8, "HSE06": 18.6}, {"member": "Ca", "r²SCAN+rVV10": 18.7, "r²SCAN": 19.2, "PBEsol": 19.7, "LDA": 18.7, "HSE06": 18.6}, {"member": "Sr", "r²SCAN+rVV10": 19.3, "r²SCAN": 19.9, "PBEsol": 20.3, "LDA": 19.1, "HSE06": 19.4}, {"member": "Ba", "r²SCAN+rVV10": 20.4, "r²SCAN": 20.9, "PBEsol": 21.9, "LDA": 20.9, "HSE06": 21.2}], "agreement": {"margin": 0.2, "all methods": {"on_each_member's_sign": {"agree": 4, "disagree": 0}, "on_each_pair's_order": {"agree": 5, "disagree": 0, "too_close_to_tell": 1}}, "r²SCAN against r²SCAN+rVV10": {"on_each_member's_sign": {"agree": 4, "disagree": 0}, "on_each_pair's_order": {"agree": 5, "disagree": 0, "too_close_to_tell": 1}, "mean_difference": 0.5, "mean_absolute_difference_as_percent_of_the_mean_size": 2.6, "mean_absolute_difference_in_changes_between_members_as_percent_of_their_mean_size": 10.5}, "PBEsol against r²SCAN+rVV10": {"on_each_member's_sign": {"agree": 4, "disagree": 0}, "on_each_pair's_order": {"agree": 5, "disagree": 0, "too_close_to_tell": 1}, "mean_difference": 1.12, "mean_absolute_difference_as_percent_of_the_mean_size": 5.8, "mean_absolute_difference_in_changes_between_members_as_percent_of_their_mean_size": 26.3}, "LDA against r²SCAN+rVV10": {"on_each_member's_sign": {"agree": 4, "disagree": 0}, "on_each_pair's_order": {"agree": 5, "disagree": 0, "too_close_to_tell": 1}, "mean_difference": 0.1, "mean_absolute_difference_as_percent_of_the_mean_size": 1.0, "mean_absolute_difference_in_changes_between_members_as_percent_of_their_mean_size": 38.6}, "HSE06 against r²SCAN+rVV10": {"on_each_member's_sign": {"agree": 4, "disagree": 0}, "on_each_pair's_order": {"agree": 5, "disagree": 0, "too_close_to_tell": 1}, "mean_difference": 0.175, "mean_absolute_difference_as_percent_of_the_mean_size": 1.4, "mean_absolute_difference_in_changes_between_members_as_percent_of_their_mean_size": 50.9}}}]}